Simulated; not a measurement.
{"formula": "LaAu6In", "space_group": "Pmm2", "property": "electric field gradients and quadrupole couplings", "method": {"name": "r²SCAN", "program": "dft", "known_error": "These runs use's own PAW data, which differ from the ground state's."}, "notes": ["The gradients are for atoms at rest. Vzz is the tensor's principal value of largest size. A coupling is the size of eQVzz/h, for the isotope's tabulated quadrupole moment Q (Stone, IAEA, INDC(NDS)-0833, 2021). A site's number counts its element's sites in the structure's order.", "Spin–orbit coupling is left out, which can move the gradients at and beside Au and In. In our tests it moved some heavy elements' by next to nothing, and Bi's in Bi₂Se₃ by over half."], "caution": "Some of these results are doubtful; see the notes after them.", "structure": {"cell": {"a": 4.366, "b": 6.654, "c": 5.777}, "sites": [["La", "1a", 0, 0, 0], ["Au", "1b", 0, 0.5, 0.0253], ["Au", "1c", 0.5, 0, 0.5718], ["Au", "2g", 0, 0.273, 0.5354], ["Au", "2h", 0.5, 0.2846, 0.2088], ["In", "1d", 0.5, 0.5, 0.7259]], "relaxed_in": "r²SCAN", "starting_structure": "a calculated one from the Alexandria database"}, "values": {"sites": {"La": {"Vzz_1e21_V_per_m2": 2.5, "asymmetry": 0.19, "isotope": "139La", "quadrupole_coupling_size_MHz": 12.4, "highest_NQR_line_MHz": 2.66}, "Au1": {"Vzz_1e21_V_per_m2": -12.8, "asymmetry": 0.89, "Vzz_axis": "along a", "isotope": "197Au", "quadrupole_coupling_size_MHz": 170, "highest_NQR_line_MHz": 95.3}, "Au2": {"Vzz_1e21_V_per_m2": 12.2, "asymmetry": 0.25, "Vzz_axis": "along c", "isotope": "197Au", "quadrupole_coupling_size_MHz": 162, "highest_NQR_line_MHz": 81.7}, "Au3": {"Vzz_1e21_V_per_m2": 9.51, "asymmetry": 0.96, "Vzz_axis": "at 73° to its shortest bond (to Au)", "isotope": "197Au", "quadrupole_coupling_size_MHz": 126, "highest_NQR_line_MHz": 71.9}, "Au4": {"Vzz_1e21_V_per_m2": 18.4, "asymmetry": 0.3, "Vzz_axis": "at 80° to its shortest bond (to Au)", "isotope": "197Au", "quadrupole_coupling_size_MHz": 244, "highest_NQR_line_MHz": 124}, "In": {"Vzz_1e21_V_per_m2": -11.4, "asymmetry": 0.39, "isotope": "115In", "quadrupole_coupling_size_MHz": 212, "highest_NQR_line_MHz": 34.9}}}, "ground_state": {"method": "r²SCAN", "program": "dft", "energy_above_hull_meV_per_atom": 97, "magnetic_order": "none"}, "notes_on_the_results": {"notes": ["By Löwdin's projections in the DFT code, Au1's d orbitals hold 9.70 electrons, and dxy + dx²−y² − (dxz + dyz)/2 − dz² is +0.03, with z along the axis of Vzz; Au2's d orbitals hold 9.69 electrons, and dxy + dx²−y² − (dxz + dyz)/2 − dz² is −0.01, with z along the axis of Vzz; Au4's d orbitals hold 9.68 electrons, and dxy + dx²−y² − (dxz + dyz)/2 − dz² is 0.00, with z along the axis of Vzz. These counts move charge from anions to cations, so they compare only between sites with like neighbours, and to about 0.03 electron. A positive imbalance makes Vzz more positive, but uneven p orbitals, which aren't counted, often outweigh it.", "The gradient at Au1, Au2, Au3 and Au4 is less sure than the known error says. Those of linear gold(I) were 11 to 38% too small, and those of square-planar gold(III) up to 1.9 mm/s off, most of all where the measured one is near zero.", "At La and In, a coarser mesh of k-points may change the gradient by up to a quarter, or by 0.04 × 10²¹ V/m² where it is small.", "Where the asymmetry is near 1, Vzz's sign and axis say little."]}, "run_times": {"this_property": ["r²SCAN single point with electric field gradients (8 atoms, 2,340 k-points): 3.1 min on 4 vCPUs (Intel Xeon).", "r²SCAN single point with electric field gradients on a coarser k-mesh as a check (8 atoms, 1,120 k-points): 76 s on 4 vCPUs (Intel Xeon).", "r²SCAN single point (8 atoms, 540 k-points): 59 s on 4 vCPUs (AMD EPYC).", "Together these used 21 vCPU-minutes."]}}